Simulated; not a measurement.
{"formula": "C17H10F4N2", "space_group": "P-1", "property": "refractive index and optical absorption", "method": {"name": "r²SCAN+rVV10 by independent particles, moved to HSE06's gap, without excitons, local fields, phonons or spin–orbit coupling", "program": "dft", "known_error": "In our tests on three crystals of molecules or rare-gas atoms the refractive index was 6 to 9% too high, partly because their relaxed cells are denser than the measured ones."}, "notes": ["Local fields, which are strong in a molecule or a molecular ion, would lower the index most along its bonds, and can halve the birefringence.", "The onsets rest on HSE06's gap, which is too narrow in such crystals, and leave out excitons, which lower a real edge and so take back much of that error, or reverse it. In our two tests, that gap lay 0.3 and 0.4 eV above the measured edge of absorption.", "Coordinates of k are in the reciprocal axes of the conventional cell.", "The remaining notes are on the crystal's structure and ground state.", "In a crystal of molecules, the gap in r²SCAN+rVV10 was typically 35 to 45% narrower than by G₀W₀ in our tests."], "structure": {"cell": {"a": 8.512, "b": 8.723, "c": 8.984, "alpha": 89.19, "beta": 89.87, "gamma": 111.05}, "sites": [["C", "2i", 0.009, 0.4585, 0.227], ["C", "2i", 0.1049, 0.7871, 0.9343], ["C", "2i", 0.1088, 0.6721, 0.3884], ["C", "2i", 0.1143, 0.6439, 0.8721], ["C", "2i", 0.1401, 0.8058, 0.4822], ["C", "2i", 0.1609, 0.3729, 0.7563], ["C", "2i", 0.1604, 0.4562, 0.2774], ["C", "2i", 0.1879, 0.2201, 0.7033], ["C", "2i", 0.2235, 0.5885, 0.3783], ["C", "2i", 0.2315, 0.8764, 0.0282], ["C", "2i", 0.2491, 0.3443, 0.2336], ["C", "2i", 0.2539, 0.5985, 0.9069], ["C", "2i", 0.2884, 0.8561, 0.5625], ["C", "2i", 0.3729, 0.6433, 0.4599], ["C", "2i", 0.3665, 0.831, 0.0678], ["C", "2i", 0.3774, 0.6913, 0.0054], ["C", "2i", 0.4047, 0.7768, 0.5512], ["H", "2i", 0.0042, 0.8308, 0.9088], ["H", "2i", 0.0541, 0.8699, 0.4962], ["H", "2i", 0.1868, 0.2191, 0.2769], ["H", "2i", 0.2575, 0.337, 0.1127], ["H", "2i", 0.3146, 0.9594, 0.6359], ["H", "2i", 0.3777, 0.3892, 0.2754], ["H", "2i", 0.4631, 0.5828, 0.4486], ["H", "2i", 0.459, 0.9048, 0.1453], ["H", "2i", 0.4801, 0.6502, 0.0327], ["H", "2i", 0.4797, 0.1783, 0.3856], ["N", "2i", 0.0238, 0.4073, 0.708], ["N", "2i", 0.2704, 0.4594, 0.8492], ["F", "2i", 0.0523, 0.0833, 0.7303], ["F", "2i", 0.22, 0.2269, 0.5556], ["F", "2i", 0.2253, 0.017, 0.0836], ["F", "2i", 0.3175, 0.1997, 0.7718]], "relaxed_in": "r²SCAN+rVV10", "starting_structure": "a measured one from the Crystallography Open Database"}, "values": {"refractive_index_at_long_wavelengths": 1.91, "electronic_permittivity": 3.76, "refractive_index_at_589_nm": 2.04, "refractive_index_at_589_nm_by_polarisation": {"at 41° from c": 1.54, "at 34° from b": 2.01, "at 49° from c": 2.57}, "birefringence_at_long_wavelengths": 0.787, "birefringence_at_589_nm": 1.032, "abbe_number": 7.4, "onset_of_direct_absorption_at_1_per_μm_eV": 2.92, "onset_above_band_gap_eV": 0.03, "onset_of_direct_absorption_at_10_per_μm_eV": 3.23, "direct_absorption_at_589_nm_per_μm": 0, "efficiency_of_an_ideal_solar_cell_0.5_μm_thick_by_direct_absorption_percent": 5.6}, "ground_state": {"method": "r²SCAN+rVV10", "program": "dft", "energy_above_hull_meV_per_atom": 308, "magnetic_order": "none"}, "notes_on_the_results": {"notes": ["Every transition is moved up by 0.64 eV, which makes the least direct gap 2.89 eV, as in HSE06. That is also its band gap.", "The transition across r²SCAN+rVV10's least direct gap, at the zone-boundary point k = (0, 0.5, 0), is forbidden or nearly so: its Kane energy 2|p|²/m is under 0.01 eV. The first transition at that point whose mean Kane energy is 1 eV or more lies 0.44 eV higher.", "Some polarisation reaches 1 per μm at 2.90 eV, and at 3.20 eV all of them do, a spread of 0.30 eV. The first polarisation lies at 44° from c and the last at 44° from c, 83° apart.", "Up to 10 eV, the mean ε₂, smoothed by 0.1 eV, has 5 peaks, of which the lowest in energy and the most prominent are 6.5 at 3.5 eV, 4.7 at 4.1 eV, 2.1 at 5.8 eV and 2.7 at 6.6 eV.", "The mean indices, the absorption, its onsets and the efficiency are from n and k averaged over the three principal polarisations, whose permittivities are the eigenvalues of the complex tensor. The electronic permittivity is the mean of those eigenvalues in the static limit, and so needn't be the mean index squared.", "Sunlight (AM1.5G) offers 2.5 mA/cm² above the band gap of 2.89 eV, of which a film 500 nm thick on a mirror, with no reflection at its front, absorbs 2.4. With only the radiative loss of a perfect absorber with that gap, a film's efficiency would be 5.6%.", "The remaining notes are on the crystal's structure and ground state.", "Its volume ends 7% smaller than in the measured structure from which it began. The calculation leaves out thermal and zero-point expansion."]}, "run_times": {"this_property": ["HSE06 single point with band energies (66 atoms, 18 k-points, bands at 6 k-points): 54 s on 32 vCPUs (Intel Xeon).", "r²SCAN+rVV10 single point with independent-particle optics (66 atoms, 36 k-points, 18-point k-mesh for the optics, 270 bands, k·p interpolation between the k-points): 36 s on 16 vCPUs (AMD EPYC).", "r²SCAN+rVV10 single point with independent-particle optics (66 atoms, 36 k-points, 1 k-point for the optics, 85 empty bands): 25 s on 16 vCPUs (AMD EPYC).", "Together these used 45 vCPU-minutes."]}}